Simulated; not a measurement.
{"subject": "Segregation of Si in place of Cu to the coincidence interface of Al-terminated θ-CuAl2(001) with two sheets of graphene", "series": ["Guests in place of Cu at the coincidence interface of Al-terminated θ-CuAl2(001) with two sheets of graphene, in which the guest changes", "Si in place of Cu at the interfaces of CuAl2 (θ phase), in which the other material or the faces that meet changes"], "method": "Plane-wave PAW r²SCAN+rVV10, at a cutoff of 450 eV, with no spin–orbit coupling, zero-point energy or entropy. The periodic cell has 170 sites and one guest for every 1.08 nm² of the interface, 8.5 Å from its images. Its size is fixed, and its second interface, whose atoms are held, is 13.3 Å away across the CuAl2. The learned potential PET-MAD proposed forms at the interface from 32 starts. r²SCAN+rVV10 relaxed 3 of those forms, mostly the likeliest to be lowest. The perfect crystal, in a cell of 96 sites, was searched likewise. Throughout, the perfect crystal included, the guest replaces one Cu atom. It may prefer another sort of site, which isn't compared here. A guest beside a vacancy wasn't tried, and a large one may lie lower there. Nor was it tried on the sites of the C or inside that, where it may lie lower. Relaxations ran to 0.015 eV/Å, looser than the program's default, on 5 k-points with a Gaussian smearing of 0.25 eV. Each energy is a single point on 27 k-points, at a smearing of 0.15 eV, with a search for lower electronic states, extrapolated to no smearing. In those the program solves a few k-points and interpolates to the rest, which isn't its default, and the search's trials take a coarser mesh. The other cells' meshes are about as dense. The other methods are such single points on r²SCAN+rVV10's lowest structures, scaled to their own volume of CuAl2: rev-vdW-DF2 (390 eV, lengths × 1.0121) and RPBE+D4 (390 eV, lengths × 0.9952). Neighbours are an element's atoms up to 1.25 times as far as its nearest. A Bader charge is left out where the program warned that the basins are ill-defined. A segregation energy is a form's energy less that of the guest's lowest form in the perfect crystal, so a negative one means that the interface binds it. Whether the guest would dissolve or precipitate isn't tested.", "known_errors": "In our tests on 6 cases at interfaces, twice the area moved the lowest segregation energy by 0.04 eV on average (8% of the mean size, and at most 0.11 eV), and the change in the work of separation by 0.07 eV on average (8% of the mean size, and at most 0.18 eV). Harder searches on other potentials found a form over 0.05 eV lower, in the bulk or at the interface, in none of 20 random cases, and on the faces in 4 of 20. None of those tests had a compound wire or SiO2. ", "lab_check": "Too few measurements could be compared to pass or fail our segregation energies at interfaces. Against the only one, a loosely measured enthalpy at Al's interface with Al₂O₃, r²SCAN bound the guest too weakly, by 57% of the measured size.", "clean_interface": {"method": "r²SCAN+rVV10", "surface_cells_of_wire_and_partner": [3, 20], "angle_between_their_shortest_lattice_vectors_deg": 15.0, "wire_strain_percent": 0, "partner_principal_strains_percent": [3.5, -0.4], "wire_thickness_A": 13.3, "partner_thickness_A": 6.5, "wire_atoms_in_a_full_layer": 18, "wire_atoms_added_at_the_interface": 0, "wires_outer_layers": [{"atoms": 12, "spacing_from_the_partners_first_layer_A": 3.49}, {"atoms": 6, "spacing_from_the_partners_first_layer_A": 4.45}], "pairs_across_the_interface": {"Al-C": {"shortest_A": 3.5}, "Cu-C": {"shortest_A": 4.48}}, "work_of_separation_J_m2": 0.35, "work_of_parting_one_layer_within_the_wire_J_m2": 2.4, "found_by": "learned potentials' searches over translations and the number of the wire's formula units, with the lowest forms relaxed in r²SCAN+rVV10. The orientation and termination were chosen, and the interface was kept sharp."}, "doubts": ["Some of these results are doubtful; see the notes after them."], "in_the_perfect_crystal": [{"form": "in place of Cu", "r²SCAN+rVV10": {"site_without_the_guest": {"neighbours": "2 Cu at a mean 2.39 Å and 8 Al at a mean 2.55 Å", "Voronoi_volume_A3": 12.0}, "guest_to_neighbours_A": {"Cu": [2.35, 2.35], "Al": [2.63, 2.63, 2.63, 2.63, 2.63, 2.63, 2.64, 2.64]}, "guest_Voronoi_volume_A3": 12.9, "largest_move_of_the_host_A": 0.09, "guest_Bader_charge_e": -2.15}}], "at_the_interface": [{"form": "in place of Cu, 2.7 Å from the plane", "such_places_per_nm2": 1.86, "r²SCAN+rVV10": {"site_without_the_guest": {"neighbours": "1 Cu at a mean 2.47 Å and 8 Al at a mean 2.54 Å", "Voronoi_volume_A3": 13.6}, "guest_to_neighbours_A": {"Cu": [2.45], "Al": [2.57, 2.57, 2.57, 2.58, 2.72, 2.73, 2.76, 2.77]}, "guest_Voronoi_volume_A3": 15.7, "largest_move_of_the_host_A": 0.18, "segregation_energy_eV": -0.05}}, {"form": "in place of Cu, 2.7 Å from the plane", "such_places_per_nm2": 1.86, "r²SCAN+rVV10": {"site_without_the_guest": {"neighbours": "1 Cu at a mean 2.45 Å and 8 Al at a mean 2.53 Å", "Voronoi_volume_A3": 13.4}, "guest_to_neighbours_A": {"Cu": [2.44], "Al": [2.56, 2.57, 2.57, 2.57, 2.71, 2.72, 2.74, 2.76]}, "guest_Voronoi_volume_A3": 15.6, "largest_move_of_the_host_A": 0.21, "segregation_energy_eV": -0.04}}, {"form": "in place of Cu, 2.7 Å from the plane", "such_places_per_nm2": 1.86, "r²SCAN+rVV10": {"site_without_the_guest": {"neighbours": "1 Cu at a mean 2.45 Å and 8 Al at a mean 2.53 Å", "Voronoi_volume_A3": 13.4}, "guest_to_neighbours_A": {"Cu": [2.43], "Al": [2.56, 2.56, 2.57, 2.57, 2.72, 2.73, 2.73, 2.75]}, "guest_Voronoi_volume_A3": 15.5, "largest_move_of_the_host_A": 0.18, "segregation_energy_eV": -0.04}}], "lowest_form": {"segregation_energy_eV": {"r²SCAN+rVV10": -0.05, "rev-vdW-DF2": -0.06, "RPBE+D4": -0.02}, "agreement": "In rev-vdW-DF2 the interface binds the guest. In r²SCAN+rVV10 and RPBE+D4 the value is within 0.05 eV of zero. They span 0.04 eV, or 67% of the largest."}, "cohesion": {"method": "The cell is parted between its two materials by 13 Å of vacuum, with a dipole correction, and relaxed. The change in the work of separation is the guest's energy on the faces less that in its lowest form at the interface (Rice and Wang's measure), so a positive one strengthens it and a negative one embrittles it. This is ideal brittle parting, with no plasticity, and it matters only as far as the guest gathers there. r²SCAN+rVV10 relaxed 1 of the potential's forms on the faces. The two materials stay joined at the cell's second interface.", "lab_check": "This sort missed its lab check, of the sign of a guest's effect on adhesion. With the guest in the lowest form that counted on either face, r²SCAN (in some cases r²SCAN+rVV10) had the right sign in 12 of 13 cases where it lowers a measured adhesion, and in 6 of 11 where it raises one (3 of 11 before we found values on oxides' faces unsound, and stopped counting them). With the guest kept on the wire's face those were 9 of 13 and 9 of 11. Most of the measurements are loose, and a bare face can be far more reactive than a real one.", "doubts": ["Some of these results are doubtful; see the notes after them."], "with_the_guest_on_the_face_of_the_wire": {"form": "in place of Cu, 0.8 Å beneath the outermost plane of the face of CuAl2, though open to the vacuum", "r²SCAN+rVV10": {"site_without_the_guest": {"neighbours": "1 Cu at a mean 2.45 Å and 8 Al at a mean 2.53 Å", "Voronoi_volume_A3": 13.6}, "guest_to_neighbours_A": {"Cu": [2.44], "Al": [2.57, 2.57, 2.58, 2.58, 2.71, 2.72, 2.74, 2.74]}, "largest_move_of_the_host_A": 0.17, "change_in_work_function_eV": -0.06, "segregation_energy_eV": -0.05}, "change_in_work_of_separation_eV_per_guest": {"r²SCAN+rVV10": 0.0, "rev-vdW-DF2": -0.02, "RPBE+D4": -0.03}, "at_this_coverage": {"r²SCAN+rVV10": {"J_m2": 0.0, "percent_of_the_clean_work": 0.0}}, "agreement": "In r²SCAN+rVV10, rev-vdW-DF2 and RPBE+D4 the value is within 0.05 eV of zero."}, "with_the_guest_on_the_face_of_the_other_material": "No form there counted, so there's no value, though that parting may be the easier one.", "notes_on_the_results": {"doubts": ["In RPBE+D4, on the faces, the program questioned a state or an energy (dispersion_reference_change)."]}}, "structure": {"about": "The lowest form at the interface, relaxed in r²SCAN+rVV10, in Å, from the guest outwards. The interface is normal to z.", "cell": [[5.99, 5.99, 0.0], [-11.981, 5.99, 0.0], [-0.42, -0.42, 19.72]], "atoms": "Si 0.00 0.00 0.00; Cu 0.00 0.00 -2.45; Al 0.90 2.27 0.81; Al -0.89 -2.28 0.81; Al -2.22 1.01 0.83; Al 2.21 -1.02 0.84; Al 2.10 0.97 -1.43; Al -2.11 -0.97 -1.43; Al -0.99 2.13 -1.46; Al 0.99 -2.13 -1.46; Al 3.92 0.91 0.80; Al -3.93 -0.92 0.80; Al -1.03 3.99 0.83; Al 1.04 -4.00 0.83; Cu 3.00 2.99 -0.14; Cu -3.03 3.02 -0.20; Cu 3.03 -3.02 -0.20; Al 0.95 3.95 -1.47; Al -0.95 -3.95 -1.48; Al -3.95 0.96 -1.48; Al 3.95 -0.96 -1.48; C 0.40 0.35 4.32; Al 0.95 2.01 -3.78; Al -0.97 -2.02 -3.78; Al 2.02 -0.96 -3.79; Al -2.02 0.96 -3.80; C -0.60 -0.66 4.32; C 0.00 1.74 4.31; C 1.80 -0.06 4.31; C -1.99 -0.25 4.32; C -0.20 -2.05 4.32; Cu -0.01 -0.01 -4.94; Cu 2.99 2.99 -2.61; C -1.39 2.14 4.31; Cu -3.02 3.02 -2.64; Cu 3.02 -3.02 -2.64; C 2.20 -1.45 4.31; C -2.40 1.14 4.31; C 1.20 -2.45 4.31; C 1.00 2.74 4.32; C 2.80 0.95 4.32; C -3.00 -1.26 4.31; C -1.20 -3.05 4.32; C 2.40 2.34 4.32; Al -5.09 2.07 0.78; Al 5.09 -2.07 0.78; Al -3.94 -0.95 -3.84; Al 3.95 0.95 -3.84; Al 0.96 -3.95 -3.85; Al -0.95 3.95 -3.85; Al -2.05 5.05 -1.49; Al 2.05 -5.06 -1.49; C -2.59 -2.65 4.32; C -1.80 3.54 4.31; C 3.59 -1.85 4.31; C -3.79 1.55 4.31; Cu -5.99 -0.01 -0.18; Cu 5.99 0.01 -0.19; C 1.60 -3.85 4.31; C 4.19 0.54 4.31; C -4.39 -0.85 4.31; C -0.79 4.54 4.31; C 4.60 -0.85 4.31; C -4.79 0.54 4.31; C 0.60 -4.85 4.31; Cu -5.99 0.00 -2.63; Cu 5.99 0.00 -2.64; Cu 2.99 2.98 -5.00; Al 2.02 0.93 -6.17; Cu 3.00 -2.98 -5.02; Cu -2.99 2.99 -5.03; Al 0.94 -2.04 -6.18; Al -0.94 2.02 -6.18; Al -2.05 -0.96 -6.17; Al -5.03 2.04 -3.86; Al 5.04 -2.03 -3.86; C -3.19 3.94 4.32; C -4.20 2.94 4.32; C 4.00 -3.25 4.32; C 3.00 -4.25 4.32; C 5.20 1.55 4.31; C -5.39 -1.85 4.31; Al -6.91 2.04 -1.48; Al 6.92 -2.04 -1.49; Cu -0.02 -0.03 -7.38; Al 0.94 3.94 -6.20; Al -3.93 0.95 -6.21; Al 3.95 -0.93 -6.21; C 5.99 -1.26 4.32; C -6.19 0.95 4.32; C -3.60 5.33 4.32; C -0.66 -0.66 7.70; C -1.07 0.74 7.65; C 0.74 -1.07 7.66; Cu -5.98 0.00 -5.02; Cu 5.99 0.01 -5.02; C -0.06 1.74 7.62; C -5.59 3.34 4.33; C 1.74 -0.06 7.63; C 1.33 1.32 7.64; C -1.67 -1.67 7.64; C -2.46 1.13 7.64; C 1.13 -2.46 7.64; Al 8.05 -0.92 0.78; Al -8.06 0.90 0.77; C 6.99 -0.25 4.32; C -6.59 2.34 4.33; Al 2.06 -5.03 -6.21; C -0.46 3.13 7.62; Al 5.03 2.05 -6.21; C 3.13 -0.46 7.62; Al -2.04 5.05 -6.21; C -1.26 -3.06 7.62; C -3.06 -1.26 7.63; C 0.13 -3.46 7.62; C -3.46 0.13 7.62; C 2.33 2.33 7.70; C -7.19 -0.06 4.32; Cu 2.97 2.97 -7.39; Cu 3.01 -2.98 -7.41; Cu -2.98 3.01 -7.41; C -2.86 2.53 7.69; C 2.53 -2.86 7.70; C -1.85 3.54 7.64; C 3.54 -1.85 7.64; C 4.13 0.54 7.64; C 3.74 1.93 7.65; Al 0.91 2.00 -8.52; Al 2.02 -0.96 -8.53; Al -2.07 0.94 -8.53; Al -1.00 -2.09 -8.52; Al -8.01 0.96 -3.86; Al 8.02 -0.96 -3.86; C -4.06 -2.26 7.66; C 0.54 -4.85 7.64; C -4.85 0.54 7.64; C -4.26 2.94 7.67; C 2.94 -4.26 7.68; C 4.92 -2.27 7.63; C -2.27 4.92 7.63; Al 0.97 -3.92 -8.53; Al 3.94 0.93 -8.53; Al -3.95 -0.98 -8.53; Al -0.92 3.97 -8.53; C -5.26 1.93 7.63; C 5.53 0.14 7.69; C 1.93 -5.26 7.63; Al -6.92 2.06 -6.20; Cu -5.98 0.01 -7.41; Cu 6.00 0.02 -7.42; Al 6.95 -2.03 -6.22; C -5.45 -1.87 7.64; C -8.58 0.35 4.32; C -5.85 -0.47 7.70; Cu -0.08 -0.08 -9.77; C 5.93 -1.27 7.67; C 4.33 -4.65 7.64; C -3.66 5.33 7.62; Al -5.02 2.07 -8.53; Al 5.06 -2.02 -8.53; C -6.65 2.33 7.62; C -7.25 -0.06 7.68; Cu 2.91 2.91 -9.77; Cu -2.94 3.03 -9.78; Cu 3.03 -2.95 -9.79; C 7.32 -1.66 7.63; Cu -5.95 0.04 -9.79; Cu 6.03 0.05 -9.78; Al -8.00 0.98 -8.54; Al 8.07 -0.92 -8.53"}, "notes_on_the_results": {"doubts": ["In RPBE+D4, at the interface, the program questioned a state or an energy (dispersion_reference_change)."]}, "run_times": ["r²SCAN+rVV10 stresses of the perfect crystal, for its lattice, in the DFT code (6 atoms): 122 s on 16 vCPUs (AMD EPYC).", "relaxations with the learned potential PET-MAD, which propose the guest's sites, 3 runs (96 to 170 atoms): 55 to 582 s each on 16 vCPUs (AMD EPYC, Intel Xeon).", "r²SCAN+rVV10 relaxation, 10 runs (96 to 170 atoms): 96 to 1,766 s each on 8 vCPUs (AMD EPYC, Intel Xeon).", "r²SCAN+rVV10 single point, with a search for lower electronic states, in the DFT code, 2 runs (96 atoms): 300 to 404 s each on 8 vCPUs (AMD EPYC, Intel Xeon).", "rev-vdW-DF2 stresses of the perfect crystal, for its lattice, in the DFT code (6 atoms): 88 s on 16 vCPUs (AMD EPYC).", "rev-vdW-DF2 single point, with a search for lower electronic states, in the DFT code, 2 runs (96 atoms): 165 to 222 s each on 8 vCPUs (AMD EPYC).", "RPBE+D4 stresses of the perfect crystal, for its lattice, in the DFT code (6 atoms): 64 s on 16 vCPUs (AMD EPYC).", "RPBE+D4 single point, with a search for lower electronic states, in the DFT code, 2 runs (96 atoms): 204 to 210 s each on 8 vCPUs (AMD EPYC).", "r²SCAN+rVV10 single point, with a search for lower electronic states, in the DFT code, 2 runs (170 atoms): 30 to 40 s each on one H200.", "r²SCAN+rVV10 single point, with a search for lower electronic states, in the DFT code, 3 runs (170 atoms): 501 to 701 s each on 16 vCPUs (Intel Xeon).", "rev-vdW-DF2 single point, with a search for lower electronic states, in the DFT code (170 atoms): 414 s on 16 vCPUs (Intel Xeon).", "rev-vdW-DF2 single point, with a search for lower electronic states, in the DFT code, 2 runs (170 atoms): 19 to 22 s each on one H200.", "RPBE+D4 single point, with a search for lower electronic states, in the DFT code (170 atoms): 236 s on 16 vCPUs (Intel Xeon).", "RPBE+D4 single point, with a search for lower electronic states, in the DFT code, 2 runs (170 atoms): 18 to 20 s each on one H200.", "r²SCAN+rVV10 single point, with a search for lower electronic states, in the DFT code (170 atoms): 47 s on one H100.", "rev-vdW-DF2 single point, with a search for lower electronic states, in the DFT code (170 atoms): 27 s on one H100.", "RPBE+D4 single point, with a search for lower electronic states, in the DFT code (170 atoms): 23 s on one H100."]}